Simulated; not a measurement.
{"formula": "Co2Si", "space_group": "Pnma", "property": "phonon spectrum", "method": {"name": "harmonic phonons by finite displacements in r²SCAN", "program": "The DFT code for the forces and phonopy 4.13 for the interpolation, with our own scripts for the force constants and sums", "known_error": "In our tests on crystals that r²SCAN makes magnetic metals, the highest optical frequency at Γ, without any longitudinal shift, was typically 4% from the measured one and at worst 19% (12 crystals), but it gave a stable ferromagnet (hcp Co) a large imaginary mode in two programs."}, "notes": ["The force constants are from frozen waves at 9 distinct wavevectors, on a superlattice that is at least 12 Å across.", "The electrons are smeared by 0.15 eV, which weakens any anomaly that comes from the Fermi surface.", "The sums over the modes are given whether or not the crystal survives to each temperature, and leave out anharmonicity, thermal expansion, the electrons' part and the spins' part.", "The k-points can move a metal's low modes far: in our tests a denser mesh raised one by half in one metal, and made a large imaginary one real in another.", "The spectrum is that of this magnetic state, and weak moments that the real metal lacks could hide an instability.", "An instability that the Fermi surface causes between the calculated wavevectors could be missed, as could a weak one to a uniform strain.", "The Debye temperature is that of a Debye spectrum with the same mean frequency, and can lie far from the usual one, which rests on the sound waves.", "The dispersion's lines are in the reciprocal axes of the conventional cell, and run from Γ up to the wave that doubles the primitive cell. A point with * is interpolated, which is least sure for the lowest branches, and can make a real mode imaginary.", "Wavevectors q are in the reciprocal axes of the conventional cell.", "The remaining notes are on the crystal's structure and ground state.", "r²SCAN puts the magnetic metals Cr, Fe and Co too low in energy beside many of their compounds, so one that has been made can seem unstable, most of all where that element is among its competing phases.", "r²SCAN can give a metal moments that are too large, or that the real one lacks, and can choose the wrong order."], "caution": "The crystal's structure or ground state is in some doubt; see the notes after the results.", "values": {"has_imaginary_modes": false, "highest_frequency_cm-1": 425, "optical_frequencies_at_gamma_cm-1": [125, 138, 147, 172, 174, 182, 183, 190, 201, 210, 216, 221, 223, 223, 242, 246, 248, 261, 276, 285, 292, 293, 303, 323, 326, 375, 378, 385, 391, 410, 412, 421, 425], "frequencies_at_zone_boundary_cm-1": {"q = (0, 0, 1/2)": [75, 75, 96, 96, 155, 155, 185, 185, 187, 187, 195, 195, 211, 211, 215, 215, 224, 224, 249, 249, 250, 250, 283, 283, 307, 307, 322, 322, 381, 381, 385, 385, 411, 411, 423, 423], "q = (1/2, 0, 0)": [99, 99, 126, 126, 129, 129, 184, 184, 190, 190, 193, 193, 212, 212, 229, 229, 239, 239, 264, 264, 271, 271, 285, 285, 315, 315, 325, 325, 382, 382, 396, 396, 414, 414, 419, 419], "q = (1/2, 0, 1/2)": [109, 109, 143, 143, 156, 156, 167, 167, 192, 192, 198, 198, 206, 206, 233, 233, 243, 243, 262, 262, 263, 263, 270, 270, 318, 318, 325, 325, 387, 387, 390, 390, 415, 415, 418, 418], "q = (1/2, 1/2, 0)": [125, 125, 125, 125, 169, 169, 169, 169, 205, 205, 205, 205, 216, 216, 216, 216, 243, 243, 243, 243, 283, 283, 283, 283, 311, 311, 311, 311, 393, 393, 393, 393, 415, 415, 415, 415], "q = (1/2, 1/2, 1/2)": [139, 139, 139, 139, 171, 171, 171, 171, 203, 203, 203, 203, 222, 222, 222, 222, 239, 239, 239, 239, 270, 270, 270, 270, 315, 315, 315, 315, 392, 392, 392, 392, 415, 415, 415, 415], "q = (0, 1/2, 0)": [143, 143, 151, 151, 162, 162, 165, 165, 171, 171, 183, 183, 198, 198, 198, 198, 233, 233, 256, 256, 271, 271, 290, 290, 292, 292, 316, 316, 389, 389, 397, 397, 416, 416, 420, 420], "q = (0, 1/2, 1/2)": [147, 147, 154, 154, 165, 165, 169, 169, 183, 183, 190, 190, 194, 194, 208, 208, 223, 223, 252, 252, 260, 260, 272, 272, 304, 304, 314, 314, 389, 389, 400, 400, 416, 416, 418, 418]}, "dispersion_cm-1": {"(ζ, 0, 0)": {"ζ = 0": [0, 0, 0, 125, 138, 147, 172, 174, 182, 183, 190, 201, 210, 216, 221, 223, 223, 242, 246, 248, 261, 276, 285, 292, 293, 303, 323, 326, 375, 378, 385, 391, 410, 412, 421, 425], "ζ = 1/4*": [56, 67, 100, 120, 136, 152, 177, 180, 185, 187, 188, 198, 205, 206, 209, 224, 246, 248, 256, 264, 266, 269, 283, 295, 302, 305, 321, 330, 377, 381, 391, 393, 412, 412, 419, 424], "ζ = 1/2": [99, 99, 126, 126, 129, 129, 184, 184, 190, 190, 193, 193, 212, 212, 229, 229, 239, 239, 264, 264, 271, 271, 285, 285, 315, 315, 325, 325, 382, 382, 396, 396, 414, 414, 419, 419]}, "(0, ζ, 0)": {"ζ = 0": [0, 0, 0, 125, 138, 147, 172, 174, 182, 183, 190, 201, 210, 216, 221, 223, 223, 242, 246, 248, 261, 276, 285, 292, 293, 303, 323, 326, 375, 378, 385, 391, 410, 412, 421, 425], "ζ = 1/4*": [92, 92, 137, 137, 152, 162, 166, 168, 172, 175, 188, 188, 200, 203, 207, 207, 232, 240, 244, 261, 261, 263, 287, 292, 300, 310, 315, 325, 381, 381, 389, 397, 416, 417, 417, 419], "ζ = 1/2": [143, 143, 151, 151, 162, 162, 165, 165, 171, 171, 183, 183, 198, 198, 198, 198, 233, 233, 256, 256, 271, 271, 290, 290, 292, 292, 316, 316, 389, 389, 397, 397, 416, 416, 420, 420]}, "(0, 0, ζ)": {"ζ = 0": [0, 0, 0, 125, 138, 147, 172, 174, 182, 183, 190, 201, 210, 216, 221, 223, 223, 242, 246, 248, 261, 276, 285, 292, 293, 303, 323, 326, 375, 378, 385, 391, 410, 412, 421, 425], "ζ = 1/4*": [40, 51, 83, 106, 131, 162, 179, 181, 184, 186, 187, 203, 209, 212, 220, 222, 234, 234, 237, 239, 258, 269, 279, 289, 303, 305, 322, 324, 376, 382, 385, 389, 410, 411, 422, 425], "ζ = 1/2": [75, 75, 96, 96, 155, 155, 185, 185, 187, 187, 195, 195, 211, 211, 215, 215, 224, 224, 249, 249, 250, 250, 283, 283, 307, 307, 322, 322, 381, 381, 385, 385, 411, 411, 423, 423]}}, "density_of_states": {"bin_width_cm-1": 25, "percent_of_modes": [0, 0, 1, 2, 4, 5, 8, 13, 11, 9, 8, 7, 9, 1, 0, 11, 11, 0]}, "mean_frequency_cm-1": 258, "mean_frequency_by_element_cm-1": {"Co": 226, "Si": 322}, "debye_temperature_of_the_mean_frequency_K": 496, "widest_gap_cm-1": 44, "branch_groups": [{"branches": 28, "range_cm-1": [0, 331], "kinetic_energy_percent": {"Co": 79, "Si": 21}}, {"branches": 4, "range_cm-1": [375, 400], "kinetic_energy_percent": {"Si": 77, "Co": 23}}, {"branches": 4, "range_cm-1": [410, 425], "kinetic_energy_percent": {"Si": 79, "Co": 21}}], "zero_point_energy_meV_per_atom": 48.1, "vibrational_free_energy_meV_per_atom": {"50 K": 48, "100 K": 47, "200 K": 36, "298 K": 17, "600 K": -83, "1000 K": -273}, "vibrational_entropy_J_per_K_mol_atoms": {"50 K": 0.8, "100 K": 4.8, "200 K": 14.9, "298 K": 23.0, "600 K": 39.2, "1000 K": 51.6}, "isochoric_heat_capacity_J_per_K_mol_atoms": {"50 K": 2.5, "100 K": 10.0, "200 K": 18.6, "298 K": 21.7, "600 K": 24.1, "1000 K": 24.6}, "isochoric_specific_heat_at_298_K_J_per_g_K": 0.446, "mean_on_site_force_constant_N_per_m": {"Co": 198, "Si": 188}, "rms_displacement_along_one_axis_at_298_K_Å": {"Co": 0.062, "Si": 0.069}, "rms_displacement_along_one_axis_at_0_K_Å": {"Co": 0.038, "Si": 0.047}, "rms_displacement_by_axis_at_298_K_Å": {"Co": {"a": 0.063, "b": 0.062, "c": 0.062}, "Si": {"a": 0.077, "b": 0.059, "c": 0.069}}}, "measured": ["Measured: heat capacity 70.67 J/(mol K) (298.15 K)."], "structure": {"cell": {"a": 4.853, "b": 3.705, "c": 6.966}, "sites": [["Co", "4c", 0.0353, 0.25, 0.2211], ["Co", "4c", 0.1726, 0.25, 0.5633], ["Si", "4c", 0.201, 0.25, 0.8961]], "relaxed_in": "r²SCAN", "starting_structure": "a measured one from the Crystallography Open Database"}, "ground_state": {"method": "r²SCAN", "program": "dft", "energy_above_hull_meV_per_atom": 4, "magnetic_order": "ferromagnetic"}, "notes_on_the_results": {"notes": ["The zone's boundary is listed only where a wave doubles the cell. The softest mode there has 80% of its kinetic energy on Co and 20% on Si, and moves the atoms mostly along a.", "The forces are those of its calculated ferromagnetic order at 0 K.", "The remaining notes are on the crystal's structure and ground state.", "Learned potentials relaxed some other structures of this formula and put them higher, and DFT didn't calculate them, so one may still be lower."]}, "run_times": {"this_property": ["r²SCAN single point, 51 runs (spin-polarised): from 33 s (12 atoms, 960 k-points) to 6.7 min (24 atoms, 480 k-points) on 16 vCPUs, summing to 2.9 h.", "r²SCAN single point, 18 runs (48 atoms, 240 k-points, spin-polarised): 6.2 to 9.5 min each on 32 vCPUs (AMD EPYC), summing to 2.4 h.", "phonopy, phonon spectrum and thermal properties from given force constants (12 atoms): 2 s on 4 vCPUs (AMD EPYC).", "phonopy, phonon density of states from given force constants (12 atoms): 2 s on 4 vCPUs (AMD EPYC).", "phonopy, phonon dispersion from given force constants (12 atoms): 2 s on 4 vCPUs (AMD EPYC).", "Together these used 121 vCPU-hours."]}}